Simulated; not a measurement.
{"formula": "Ba3SrSb2O9", "space_group": "P-1", "property": "point defect", "of": {"defect": "La on Sr's site", "site": ["Sr", "1b", 0, 0, 0.5]}, "method": {"name": "r²SCAN supercell at one k-point, searched from several starting structures in PBEsol, corrected for its size, and set against HSE06's band edges", "program": "VASP 6.6.1, with our DFT code for the band edges and the permittivity, and pydefect 0.10.1 for the correction"}, "notes": ["Charges from +1 to −1 were calculated, in a supercell of 90 atoms whose images lie 10.6 Å apart. There, at one mean-value k-point, away from Γ, VASP relaxed twelve defect structures with PBEsol, and then, with r²SCAN, the best at each charge that the defect held. A relaxation stops, often at its first step in the second functional, once it is predicted to gain under 4 meV more in the first or 8 meV in the second, and that gain is counted. One that runs out of steps may have up to 50 meV left. The size correction (after Kumagai and Oba) uses a static permittivity of 16 to 28 by axis. Of two sites it is on the one that is lowest at a charge of +1, by 0.02 eV in PBEsol. Its other charges were started only there, and on another site its levels may differ.", "This La has its usual valence at a charge of +1, so at −1 the last electrons may be trapped on the host's atoms beside it. Only the nearest neighbours are listed, so longer bonds may be left out. HSE06 often makes so wide a gap too narrow, by a few tenths of an eV or, in the widest, by over 2 eV, so levels may lie further from one edge or both than is given, and one just inside the true gap may be missed. The edges' error also passes into the formation energies of charged states, and of those with a shallow or localised carrier.", "The remaining notes are on the crystal's structure and ground state.", "The gap in r²SCAN is typically 20 to 30% too narrow, by our tests."], "caution": "Some of these results are doubtful; see the notes after them.", "structure": {"cell": {"a": 6.114, "b": 6.118, "c": 15.173, "alpha": 90.17, "beta": 91.99, "gamma": 119.79}, "sites": [["Ba", "2i", 0.0115, 1.005, 0.2498], ["Ba", "2i", 0.3087, 0.6465, 0.9067], ["Ba", "2i", 0.3567, 0.6781, 0.5976], ["Sr", "1a", 0, 0, 0], ["Sr", "1b", 0, 0, 0.5], ["Sb", "2i", 0.3087, 0.6493, 0.344], ["Sb", "2i", 0.3591, 0.6874, 0.1562], ["O", "2i", 0.0542, 0.5641, 0.2346], ["O", "2i", 0.0815, 0.327, 0.3939], ["O", "2i", 0.1761, 0.8421, 0.3981], ["O", "2i", 0.1774, 0.3999, 0.0767], ["O", "2i", 0.2756, 0.908, 0.0906], ["O", "2i", 0.3131, 0.1996, 0.891], ["O", "2i", 0.4151, 0.2602, 0.5713], ["O", "2i", 0.4378, 0.486, 0.2544], ["O", "2i", 0.5151, 0.9468, 0.2612]], "relaxed_in": "r²SCAN", "starting_structure": "a measured one from the Crystallography Open Database"}, "values": {"host_band_gap_eV": 5.12, "stable_charges": [1], "further_charges_may_be_stable": true, "transition_levels": [], "formation_energy_with_fermi_level_at_valence_band_top_eV": {"+1": -3.03}, "formation_energy_with_fermi_level_in_mid_gap_eV": -0.47, "growth_for_these_energies": {"favours_the_defect": "most", "chemical_potentials_from_elements_at_0_K_eV": {"La": -6.7, "Sr": -4.83}, "in_equilibrium_with": ["solid Ba₄Sb₂O₉ (structure by analogy)", "solid Ba₂Sb₂O₅ from the Materials Project", "solid BaSb₂O₆ from the Materials Project", "solid Ba₂LaSbO₆ from the Materials Project"]}}, "ground_state": {"method": "r²SCAN", "program": "our DFT code", "energy_above_hull_meV_per_atom": 0, "magnetic_order": "none"}, "notes_on_the_results": {"notes": ["Aligned by the mean electrostatic potential, HSE06's valence-band top lies 0.80 eV below r²SCAN's, and its conduction-band bottom 0.24 eV above r²SCAN's, whose gap is 4.09 eV with the supercell's settings. These values leave out spin–orbit coupling, which hardly changes the ground state's gap. Unless it is said below, a deep level stays put while those edges move, so its depth changes by that edge's shift.", "At a charge of +1, it has 6 O at 2.33 to 2.37 Å, where Sr had 6 O at 2.37 to 2.44 Å. At a charge of −1, it has 6 O at 2.26 to 2.41 Å, where Sr had 6 O at 2.37 to 2.44 Å, and one O atom has moved 1.2 Å off its site.", "The following capture's numbers are only for information, and aren't settled, since the energy of one of its two charges isn't. At a charge of 0 the defect can capture a hole from the valence-band top, which frees 4.18 eV. The atoms then move, by 5.1 amu^½ Å in mass-weighted distance, and give 1.96 eV to phonons, so the emission peaks at 2.23 eV. Of that relaxation, 0.30 eV is the correction for the cell's size, mostly for the ions' polarisation beyond it. The motion and its forces are only those within the cell. By the forces that set off that motion, the phonons' mean energy is 50 meV, and so the Huang–Rhys factor is 40. That makes the band 0.73 eV wide at half its height in the cold, and 0.85 eV at 300 K. The two states' parabolas cross 0.63 eV up, which is the classical barrier to capture without light. Any error in HSE06's gap passes into these energies. This capture is at the level (+1/0), 4.18 eV above the valence-band top and 0.94 eV below the conduction-band bottom. That isn't among the levels above, since the state at a charge of 0 misses being stable by 0.06 eV where it comes nearest. In that state the electron traps itself. 31% of its orbital is on one Sb, with 56% in all on five O nearby. The Sb's 6 bonds to O, of 1.93 to 2.10 Å, lengthen by between 0.01 and 0.43 Å.", "Where La has a partly filled d or f shell, its levels are less sure, since r²SCAN misplaces such a shell. At a charge of −1 the extra electrons spread widely from each of the search's usual starting structures that settled in PBEsol, whose conduction band lies too low. So four distorted starting structures were relaxed again at a k-point where that band lies 0.38 eV higher. The lowest structure that kept those electrons localised was relaxed in r²SCAN at the usual k-point, and kept them there too.", "At a charge of −1, but for the move of the conduction-band bottom to HSE06's, electrons are bound hardly more deeply than in the perfect crystal, if at all, and may lie on the host. So that charge isn't counted. Whether a charge more negative than +1 is stable isn't known, since that turns on an energy that this method can't give.", "These numbers aren't settled, and are only for information. With the Fermi level at the valence-band top, the formation energy came out at 1.15 eV at a charge of 0 and 5.22 eV at −1. Counted from the valence-band top, the runs put the level (+1/−1) at 4.13 eV.", "O₂ is taken as no richer than at 1000 K and 1 bar, and all else is at 0 K. With the Fermi level less than 3.03 eV above the valence-band top its energy is below zero, so it would form until it had pushed the Fermi level back."], "on_the_method": {"known_error": "Twenty donors' levels were 0.15 eV from measured ones on average, but the seven deeper than 0.1 eV were 0.4 off and the worst 1.4; formation energies were 0.5 eV off for Schottky and Frenkel pairs, nearly all in halides, and a like calculation of neutral oxygen vacancies was 0.8 eV off."}}, "run_times": {"this_property": ["Our DFT code, r²SCAN single point (30 atoms, 24 k-points): 8 s on 16 vCPUs (Intel Xeon).", "Our DFT code, HSE06 single point with band energies (30 atoms, 12 k-points, bands at 4 k-points): 5.0 min on 16 vCPUs (Intel Xeon).", "Our DFT code, r²SCAN single point with band energies (30 atoms, 50 k-points, bands at 4 k-points): 22 s on 16 vCPUs (Intel Xeon).", "Our DFT code, r²SCAN DFPT Γ-point phonons, permittivity and Born charges with their ground state (30 atoms, 24 k-points, further k-points of its own for the field's response): 2.7 min on 16 vCPUs (AMD EPYC).", "pydefect, finite-size charge corrections, 19 runs: 1 to 4 s each on 4 vCPUs, summing to 41 s.", "Its runs, timed or not, include those on the perfect crystal, and any on an element, but not those behind its hull of competing phases."]}}